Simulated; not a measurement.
{"formula": "Zn2GaAl8", "space_group": "C2/m", "property": "electric field gradients and quadrupole couplings", "method": {"name": "r²SCAN", "program": "dft", "known_error": "In our tests on 74 crystals, 83 quadrupole couplings of various elements lay typically 10% from the measured ones, and within 25% four times in five, though small ones can be far off."}, "notes": ["The gradients are for atoms at rest. Vzz is the tensor's principal value of largest size. A coupling is the size of eQVzz/h, for the isotope's tabulated quadrupole moment Q (Stone, IAEA, INDC(NDS)-0833, 2021). A site's number counts its element's sites in the structure's order."], "caution": "Some of these results are doubtful; see the notes after them.", "values": {"sites": {"Zn": {"Vzz_1e21_V_per_m2": -0.8, "asymmetry": 0.53, "isotope": "67Zn", "quadrupole_coupling_size_MHz": 2.35, "highest_NQR_line_MHz": 0.671}, "Ga": {"Vzz_1e21_V_per_m2": null}, "Al1": {"Vzz_1e21_V_per_m2": 0.45, "asymmetry": 0.44, "Vzz_axis": "at 44° to its shortest bond (to Zn)", "isotope": "27Al", "quadrupole_coupling_size_MHz": 1.58, "highest_NQR_line_MHz": 0.457}, "Al2": {"Vzz_1e21_V_per_m2": 0.39, "asymmetry": 0.7, "Vzz_axis": "at 56° to its shortest bond (to Zn)", "isotope": "27Al", "quadrupole_coupling_size_MHz": 1.37, "highest_NQR_line_MHz": 0.381}, "Al3": {"Vzz_1e21_V_per_m2": -0.73, "asymmetry": 0.17, "Vzz_axis": "at 54° to its shortest bond (to Zn)", "isotope": "27Al", "quadrupole_coupling_size_MHz": 2.58, "highest_NQR_line_MHz": 0.768}, "Al4": {"Vzz_1e21_V_per_m2": -0.47, "asymmetry": 0.72, "Vzz_axis": "at 26° to its shortest bond (to Al)", "isotope": "27Al", "quadrupole_coupling_size_MHz": 1.66, "highest_NQR_line_MHz": 0.458}}}, "structure": {"cell": {"a": 14.289, "b": 4.013, "c": 6.307, "beta": 106.15}, "sites": [["Zn", "4i", 0.2717, 0, 0.3627], ["Ga", "2a", 0, 0, 0], ["Al", "4i", 0.0929, 0, 0.4584], ["Al", "4i", 0.1827, 0, 0.912], ["Al", "4i", 0.3616, 0, 0.8122], ["Al", "4i", 0.4528, 0, 0.2738]], "relaxed_in": "r²SCAN", "starting_structure": "a calculated one from the Alexandria database"}, "ground_state": {"method": "r²SCAN", "program": "dft", "energy_above_hull_meV_per_atom": 44, "magnetic_order": "none"}, "notes_on_the_results": {"notes": ["In 10²¹ V/m², Vzz comes out as +0.26 (asymmetry 0.96) at Ga. That isn't given as a value, since it changes much with the k-points.", "At Al1, a coarser mesh of k-points changes the gradient by 10%.", "At Al2, a coarser mesh of k-points changes the gradient by 14%.", "At Al4, a coarser mesh of k-points changes the gradient by 7%.", "By Löwdin's projections, Al1's p orbital along the axis of Vzz holds 0.79 electrons, and the two across it 0.74 each on average; Al3's p orbital along the axis of Vzz holds 0.74 electrons, and the two across it 0.77 each on average; Al4's p orbital along the axis of Vzz holds 0.70 electrons, and the two across it 0.69 each on average. These counts move charge from anions to cations, so they compare only between sites with like neighbours, and to about 0.03 electron. In our tests an imbalance of under 0.2 electron followed the gradient poorly.", "At Zn, a coarser mesh of k-points may change the gradient by up to a quarter, or by 0.04 × 10²¹ V/m² where it is small.", "Where the asymmetry is near 1, Vzz's sign and axis say little."]}, "run_times": {"this_property": ["r²SCAN single point with electric field gradients, 2 runs (11 atoms): 5 s (560 k-points) and 13 s (1,250 k-points) on 16 vCPUs (AMD EPYC).", "r²SCAN single point (11 atoms, 540 k-points): 10 s on 16 vCPUs (AMD EPYC).", "Together these used 7.5 vCPU-minutes."]}}